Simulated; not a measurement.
{"formula": "Ce3Al", "space_group": "P6_3/mmc", "property": "relaxed structure and ground state", "method": {"name": "LDA", "program": "dft", "in_general": "The crystal is relaxed with density functional theory in a plane-wave PAW code, using LDA, the local density approximation, with spin. DFT starts from a learned potential's guess (PET-MAD or PET-OMat) where that lies near the starting structure, and from the starting structure too where the guess goes far. A few collinear magnetic orders are tried wherever a moment survives, and the relaxation keeps the starting symmetry unless such an order lowers it. All this is at 0 K, for perfectly ordered crystals, without zero-point energy, spin–orbit coupling, a Hubbard U or long-range dispersion forces.", "caveats": ["Its PAW files were made for PBE, and in tests two programs' LDA formation energies typically differed by 0.01 eV per atom, and by 0.02 in oxides."]}, "notes": ["Ce's 4f electrons are in the valence. Functionals often place such levels poorly, and we haven't tested LDA on them."], "structure": {"cell": {"a": 6.495, "c": 5.177}, "sites": [["Ce", "6h", 0.812, 0.624, 0.25], ["Al", "2c", "1/3", "2/3", 0.25]], "relaxed_in": "LDA", "starting_structure": "a measured one from the Crystallography Open Database", "before_relaxation": {"space_group": "P6_3/mmc", "cell": {"a": 7.043, "c": 5.451}, "sites": [["Ce", "6h", 0.8238, 0.6476, 0.25], ["Al", "2c", "1/3", "2/3", 0.25]]}}, "values": {"volume_Å3_per_atom": 23.64, "density_g_per_cm3": 7.86, "formation_energy_eV_per_atom": -0.1, "band_gap_eV": 0.0, "magnetic_order": "none"}, "measured": ["Measured at an unlisted temperature: a = 7.043 Å and c = 5.451 Å (Havinga, Journal of the Less-Common Metals 41, 241, 1975; COD 1540060). The relaxed volume is 19.2% smaller. In the measured cell, the relaxed fractional coordinates put every atom within 0.15 Å of its measured place. One Ce atom's nearest neighbours in the measured crystal include Ce at 3.32 Å, and in the relaxed one those two lie 2.83 Å apart."], "notes_on_the_results": {"notes": ["Relaxed Ce₃Al: space group P6_3/mmc, 8 atoms in the primitive cell, 23.64 Å³ per atom, 7.86 g/cm³", "Neighbours: Ce has 8 Ce (2 at 2.83, 4 at 3.34 and 2 at 3.66 Å) and 4 Al (2 at 3.06 and 2 at 3.26 Å) [anticuboctahedron]. Al has 12 Ce (6 at 3.06 and 6 at 3.26 Å) [anticuboctahedron].", "DFT ends in this structure both from the starting structure and from a learned potential's guess.", "Formation energy: −0.100 eV per atom, from fcc Ce (space group Fm-3m) and fcc Al (space group Fm-3m).", "Magnetism: no moments. No lower state came from starting with parallel or opposed spins.", "Band gap (LDA): none, so it is a metal. The density of states at the Fermi level, averaged over about 0.1 eV, is 3.01 per eV per atom."]}, "run_times": {"this_calculation": ["LDA single point, 13 runs: from 3 s (8 atoms, 252 k-points, light settings) to 2.3 min (8 atoms, 252 k-points, spin-polarised, light settings) on 4 vCPUs (AMD EPYC), summing to 11 min.", "LDA relaxation, 4 runs (8 atoms): from 6 s (96 k-points, 2 steps) to 46 s (80 k-points, spin-polarised, 7 steps) on 4 vCPUs (AMD EPYC), summing to 2.1 min.", "LDA single point with band energies (8 atoms, 288 k-points, bands at 116 k-points): 17 s on 4 vCPUs (AMD EPYC).", "Together these used 54 vCPU-minutes."]}}